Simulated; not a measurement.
{"formula": "K2CdO2", "space_group": "Pbcn", "property": "point defect", "of": {"defect": "K on Cd's site"}, "method": {"name": "DD-RSH-CAM supercell at one k-point, with the atoms held where r²SCAN left them after a search in PBEsol, and corrected for its size", "program": "VASP 6.6.1, with our DFT code for the band gap and the permittivities, and pydefect 0.10.1 for the correction"}, "notes": ["Charges from +3 to −1 were calculated, in a supercell of 80 atoms whose images lie 12.3 Å apart. There, at one mean-value k-point, away from Γ, VASP relaxed 15 defect structures with PBEsol, and then, with r²SCAN, the best at each charge that the defect held. A relaxation stops, often at its first step in the second functional, once it is predicted to gain under 4 meV more in the first or 8 meV in the second, and that gain is counted. One that runs out of steps may have up to 50 meV left. The size correction (after Kumagai and Oba) uses a static permittivity of 8.4 to 11.5 by axis.", "VASP then ran DD-RSH-CAM on four of the defect's structures and on the perfect cell, with the atoms held. Those are the states that were stable in r²SCAN or might become so, and the hybrid hasn't tested any other charge. The valence-band top is the perfect cell's highest level, moved by r²SCAN's step from its k-point to the true top, and the gap of 4.3 eV is DD-RSH-CAM's by our DFT code. DD-RSH-CAM's share of exact exchange falls from 100% at short range to 30% at long range, which is the inverse of the crystal's electronic permittivity, and is half way between at 0.4 Å.", "This K has no valence electron left to give once the defect's charge is −1, so at +1 the further holes are on the host's atoms. Only the nearest neighbours are listed, so longer bonds may be left out.", "The remaining notes are on the crystal's structure and ground state.", "The gap of an oxide of Zn, Cd, In or tetravalent Sn in r²SCAN is often half the real one."], "caution": "Some of these results are doubtful; see the notes after them.", "values": {"host_band_gap_eV": 4.33, "stable_charges": [1, 0, -1], "further_charges_may_be_stable": true, "transition_levels": [{"charges": "+1/0", "above_valence_band_eV": 1.16, "below_conduction_band_eV": 3.17}, {"charges": "0/-1", "above_valence_band_eV": 1.97, "below_conduction_band_eV": 2.36}]}, "structure": {"cell": {"a": 9.974, "b": 6.173, "c": 6.196}, "sites": [["K", "8d", 0.1554, 0.102, 0.1087], ["Cd", "4c", 0, 0.5388, 0.25], ["O", "8d", 0.0992, 0.3003, 0.4794]], "relaxed_in": "r²SCAN", "starting_structure": "a measured one from the Crystallography Open Database"}, "ground_state": {"method": "r²SCAN", "program": "our DFT code", "energy_above_hull_meV_per_atom": 0, "magnetic_order": "none"}, "notes_on_the_results": {"notes": ["As the Fermi level rises through the gap, the defect's charge goes from +1 to 0, then −1. (+1/0) lies 1.16 eV above the valence-band top and 3.17 eV below the conduction-band bottom. (0/−1) lies 1.97 eV above the valence-band top and 2.36 eV below the conduction-band bottom.", "Counting from the valence-band top, the study from r²SCAN's energies, in HSE06's gap of 2.7 eV, has (0/−1) at 1.29 eV. That puts (0/−1) 1.44 eV below HSE06's conduction-band bottom. That study's energy at a charge of 0 isn't plain r²SCAN's, whose self-interaction tends to spread a carrier. The trapped hole's energy is taken from its orbital, as calculated in the same structure without that carrier.", "At a charge of −1, it has 4 O at 2.55 to 2.62 Å, where Cd had 4 O at 2.19 to 2.27 Å. At a charge of 0, with one unpaired electron and 82% of the atoms' spin on one O, it has 4 O at 2.53 to 2.60 Å, where Cd had 4 O at 2.19 to 2.27 Å. At a charge of +1, it has 4 O at 2.50 to 2.60 Å, 1 Cd at 2.92 Å and 1 K at 3.00 Å, where Cd had 4 O at 2.19 to 2.27 Å, and lies 1.3 Å off the site, and one O atom has moved 1.3 Å off its site, and two O have formed a bond of 1.56 Å.", "At a charge of 0, DD-RSH-CAM leaves a force of 2.1 eV/Å, net of any in the perfect cell, on an atom, so that state might gain up to some tenths of an eV by relaxing. With self-interaction taken out, the study in r²SCAN traps a hole 1.29 eV from the valence-band top, at a charge of 0. Methods can differ by half an eV or more on such a carrier, even on one structure.", "No starting structure put a second hole into the first one's distortion, so a state with two may lie lower than any here, which would deepen its level or add one.", "In the study in r²SCAN, the last hole at a charge of +1 is bound hardly more deeply, if at all, than one that traps itself in the perfect crystal, which gains 0.46 eV with its self-interaction avoided. So it may belong or pass to the host, and that charge may not be stable. In our tests on nine oxides of Zn, Cd or main-group metals, DD-RSH-CAM's gap was always wider than the measured one, by 0.7 eV on average. So this gap may be too wide, and levels may lie nearer one edge or both than is given.", "The remaining notes are on the crystal's structure and ground state.", "Learned potentials relaxed some other structures of this formula and put them higher, and DFT didn't calculate them, so one may still be lower."], "on_the_method": {"known_error": "This sort of defect wasn't checked systematically, but donors' levels deeper than 0.1 eV were 0.4 eV from measured ones on average, and anion vacancies' 0.2 eV."}}, "run_times": {"this_property": ["Our DFT code, r²SCAN DFPT permittivity and Born charges with their ground state (20 atoms, 36 k-points, further k-points of its own for the field's response): 5 s on one H100 GPU.", "Our DFT code, RPA@r²SCAN dielectric matrix at one q-point with its ground state (20 atoms, 2 k-points, 1,591 empty bands, 150 eV screening cutoff): 80 s on 16 vCPUs (Intel Xeon).", "Our DFT code, DD-RSH-CAM single point (20 atoms, 24 k-points): 84 s on 16 vCPUs (Intel Xeon).", "Our DFT code, r²SCAN single point (20 atoms, 24 k-points): 21 s on 4 vCPUs (Intel Xeon).", "Our DFT code, HSE06 single point (20 atoms, 24 k-points): 69 s on 16 vCPUs (AMD EPYC).", "Our DFT code, r²SCAN single point with band energies (20 atoms, 75 k-points, bands at 4 k-points): 37 s on 4 vCPUs (Intel Xeon).", "Our DFT code, r²SCAN DFPT Γ-point phonons, permittivity and Born charges with their ground state (20 atoms, 36 k-points, further k-points of its own for the field's response): 97 s on 16 vCPUs (AMD EPYC).", "pydefect, finite-size charge corrections, 24 runs: 2 to 5 s each on 4 vCPUs, summing to 63 s.", "Its runs, timed or not, include those on the perfect crystal, and the semilocal search for the defect's structures."]}}